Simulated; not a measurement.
{"formula": "CoRh4Ir4", "space_group": "I4/mmm", "property": "Bader charges", "method": {"name": "r²SCAN, with Bader's analysis of the density", "program": "our DFT code", "known_error": "In our tests on over 100 crystals, our DFT code's and VASP's mean charges of an element differed by 0.01 e in the median, and by about 0.3 e at most, in perchlorates, where our DFT code's match a calculation with all the electrons."}, "notes": ["A Bader charge is not an oxidation state: in a salt it's usually smaller, and in an alloy it also counts how the atoms share the space.", "Our own script averages the atoms' charges, and gives any maximum of the density on a bond between two like atoms of a non-metal or metalloid to those atoms.", "Electrons between the atoms, as in an electride, count as an atom's unless the density has a maximum there.", "The values leave out spin–orbit coupling.", "The remaining notes are on the crystal's structure and ground state.", "r²SCAN puts the magnetic metals Cr, Fe and Co too low in energy beside many of their compounds, so one that has been made can seem unstable, most of all where that element is among its competing phases.", "r²SCAN can give a metal moments that are too large, or that the real one lacks, and can choose the wrong order."], "structure": {"cell": {"a": 8.054, "c": 3.791}, "sites": [["Co", "2a", 0, 0, 0], ["Rh", "8i", 0.3291, 0, 0], ["Ir", "8h", 0.3346, 0.3346, 0]], "relaxed_in": "r²SCAN", "starting_structure": "a calculated one from the Alexandria database"}, "values": {"mean_charges_e": {"Co": 0.53, "Rh": 0.01, "Ir": -0.15}, "mean_basin_volumes_Å3": {"Co": 9.6, "Rh": 13.4, "Ir": 15.0}}, "ground_state": {"method": "r²SCAN", "program": "our DFT code", "energy_above_hull_meV_per_atom": 24, "magnetic_order": "antiferromagnetic"}, "run_times": {"this_property": ["Our DFT code, r²SCAN single point with Bader charges (18 atoms, 350 k-points, spin-polarised): 74 s on 16 vCPUs (AMD EPYC)."]}}